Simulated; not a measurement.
{"formula": "La6P2TeS3", "space_group": "C2/m", "property": "band gap", "method": {"name": "HSE06, without phonons or spin–orbit coupling, but for the values that name the coupling", "program": "dft", "known_error": "In our tests HSE06 closed several narrow gaps, of up to 0.3 eV, and an optical one of 0.75 eV. A zero can also be false where the real crystal has a lower symmetry."}, "notes": ["The calculation keeps the crystal's symmetry, so it could miss a gap that needs orbitals or charges to order, or atoms to pair."], "values": {"band_gap_eV": 0.0, "band_gap_with_spin_orbit_eV": 0.0}, "structure": {"cell": {"a": 18.512, "b": 4.259, "c": 8.547, "beta": 102.62}, "sites": [["La", "4i", 0.1683, 0, 0.5803], ["La", "4i", 0.1751, 0, 0.0956], ["La", "4i", 0.4971, 0, 0.7263], ["P", "4i", 0.3327, 0, 0.666], ["Te", "2a", 0, 0, 0], ["S", "2c", 0, 0, 0.5], ["S", "4i", 0.3365, 0, 0.1658]], "relaxed_in": "r²SCAN+rVV10", "starting_structure": "a calculated one from the Alexandria database"}, "ground_state": {"method": "r²SCAN+rVV10", "program": "dft", "energy_above_hull_meV_per_atom": 35, "band_gap_eV": 0.0, "band_gap_with_spin_orbit_eV": 0.0, "magnetic_order": "none"}, "notes_on_the_results": {"notes": ["When HSE06 is made self-consistent with spin–orbit coupling, there is still no gap."]}, "run_times": {"this_property": ["HSE06 single point with band energies (12 atoms, 64 k-points, bands at 13 k-points): 41 s on 16 vCPUs (AMD EPYC).", "r²SCAN+SOC single point with band energies (12 atoms, 96 k-points, with a search for the band edges over many further k-points): 44 s on 16 vCPUs (AMD EPYC).", "HSE06+SOC single point with band energies (12 atoms, 64 k-points, bands at 5 k-points): 3.6 min on 32 vCPUs (AMD EPYC).", "r²SCAN single point (12 atoms, 36 k-points): 12 s on 4 vCPUs (AMD EPYC).", "r²SCAN single point (12 atoms, 288 k-points): 14 s on 16 vCPUs (AMD EPYC).", "r²SCAN single point with band energies (12 atoms, 162 k-points, bands at 204 k-points): 21 s on 16 vCPUs (AMD EPYC).", "Together these used 2.5 vCPU-hours."]}}